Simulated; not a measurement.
{"formula": "NaMgP", "space_group": "P4/nmm", "property": "refractive index and optical absorption", "method": {"name": "r²SCAN by independent particles, moved to HSE06's gap, without excitons, local fields, phonons or spin–orbit coupling", "program": "dft", "known_error": "In our tests on 54 crystals with direct gaps over 1.2 eV, it missed the refractive index measured below the gap by 3% on average, while Abbe numbers were about a quarter too high, and absorption near the edge was often only half the measured."}, "notes": ["The onsets share the error of HSE06's gap. In our tests on 150 semiconductors to which it gave 1 to 4 eV, HSE06 missed the measured gap by 0.3 eV on average, and was up to about 1 eV too narrow in ionic ones.", "The remaining notes are on the crystal's structure and ground state.", "The gap in r²SCAN is typically 20 to 30% too narrow, by our tests."], "caution": "The crystal's structure or ground state is in some doubt; see the notes after the results.", "structure": {"origin_choice": 2, "cell": {"a": 4.302, "c": 6.897}, "sites": [["Na", "2c", 0.25, 0.25, 0.3705], ["Mg", "2a", 0.75, 0.25, 0], ["P", "2c", 0.25, 0.25, 0.7898]], "relaxed_in": "r²SCAN", "starting_structure": "a calculated one, made by putting other elements into a structure from the Materials Project or the Crystallography Open Database and relaxing it with the learned potential PET-OMat"}, "values": {"refractive_index_at_long_wavelengths": 2.53, "electronic_permittivity": 6.38, "refractive_index_at_589_nm": 2.8, "refractive_index_at_589_nm_by_polarisation": {"across c": 2.83, "along c": 2.73}, "birefringence_at_long_wavelengths": 0.055, "birefringence_at_589_nm": 0.096, "abbe_number": null, "onset_of_direct_absorption_at_1_per_μm_eV": 2.43, "onset_above_band_gap_eV": 0.01, "onset_of_direct_absorption_at_10_per_μm_eV": 3.39, "direct_absorption_at_589_nm_per_μm": 0, "efficiency_of_an_ideal_solar_cell_0.5_μm_thick_by_direct_absorption_percent": 13.2}, "ground_state": {"method": "r²SCAN", "program": "dft", "energy_above_hull_meV_per_atom": 5, "magnetic_order": "none"}, "notes_on_the_results": {"notes": ["Every transition is moved up by 0.12 eV, which makes the least direct gap 2.42 eV, as in HSE06. That is also its band gap.", "The transition across r²SCAN's least direct gap, at Γ, is allowed: its Kane energy 2|p|²/m is 6.88 eV, as a mean over polarisations (10 across c and 0.00 along c). That is summed over the 2 transitions within about 0.03 eV of the lowest.", "Some polarisation reaches 1 per μm at 2.42 eV, and at 2.88 eV all of them do, a spread of 0.45 eV. By axis, it is first reached at 2.42 eV across c and 2.88 eV along c.", "Up to 9 eV, the mean ε₂, smoothed by 0.1 eV, has a peak of 17 at 4.4 eV.", "The mean index rises by 0.2673 from 656 to 486 nm, for an Abbe number of 6.7, which doesn't count, since the crystal absorbs at or near those wavelengths.", "Sunlight (AM1.5G) offers 7.2 mA/cm² above the band gap of 2.42 eV, of which a film 500 nm thick on a mirror, with no reflection at its front, absorbs 6.7. With only the radiative loss of a perfect absorber with that gap, a film's efficiency would be 13.2%.", "The remaining notes are on the crystal's structure and ground state.", "The crystal lies 5 meV per atom above another structure of this formula, one from our own calculations in space group P4/nmm too but with its atoms arranged differently."]}, "run_times": {"this_property": ["HSE06 single point with band energies (6 atoms, 64 k-points, bands at 2 k-points): 7 s on 16 vCPUs (Intel Xeon).", "r²SCAN single point with independent-particle optics (6 atoms, 128 k-points, 49 bands, k·p interpolation between the k-points): 16 s on 4 vCPUs (Intel Xeon).", "r²SCAN single point with independent-particle optics (6 atoms, 128 k-points, 1 k-point for the optics, 11 empty bands): 3 s on 4 vCPUs (Intel Xeon).", "Together these used 3.1 vCPU-minutes."]}}